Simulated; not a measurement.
{"formula": "GaAlN2", "space_group": "I-42d", "property": "phonon spectrum", "method": {"name": "harmonic phonons by finite displacements in r²SCAN", "program": "The DFT code for the forces and phonopy 4.13 for the interpolation, with our own scripts for the force constants and sums", "known_error": "In our tests of r²SCAN on insulators without moments, the highest optical frequency at Γ, without any longitudinal shift, was typically 1.3% from the measured one (91 crystals) and the entropy at 298 K 1.2% (62), with nine in ten within about 6 and 4%, but one soft polar mode was 30% too low."}, "notes": ["The force constants are from frozen waves at 10 distinct wavevectors, on a superlattice that is at least 12 Å across.", "The LO–TO splitting is from Born charges and ε∞ found by perturbation theory with r²SCAN.", "The optical frequencies at Γ are without the shift of the longitudinal modes.", "The sums over the modes are given whether or not the crystal survives to each temperature, and leave out anharmonicity and thermal expansion.", "An instability between the calculated wavevectors could be missed, as could a weak one to a uniform strain.", "The Debye temperature is that of a Debye spectrum with the same mean frequency, and can lie far from the usual one, which rests on the sound waves.", "The dispersion's lines are in the reciprocal axes of the conventional cell, and run from Γ up to the wave that doubles the primitive cell. A point with * is interpolated, which is least sure for the lowest branches, and can make a real mode imaginary. At ζ = 0 the longitudinal modes have their shift for that direction.", "Wavevectors q are in the reciprocal axes of the conventional cell.", "The remaining notes are on the crystal's structure and ground state.", "The gap in r²SCAN is typically 20 to 30% too narrow, by our tests."], "caution": "The crystal's structure or ground state is in some doubt; see the notes after the results.", "structure": {"cell": {"a": 4.432, "c": 8.871}, "sites": [["Ga", "4a", 0, 0, 0], ["Al", "4b", 0, 0, 0.5], ["N", "8d", 0.2626, 0.25, 0.125]], "relaxed_in": "r²SCAN", "starting_structure": "a calculated one from the Alexandria database"}, "values": {"has_imaginary_modes": false, "highest_frequency_cm-1": 844, "optical_frequencies_at_gamma_cm-1": [222, 222, 251, 283, 348, 348, 430, 430, 510, 589, 589, 602, 635, 635, 646, 653, 688, 688, 709, 716, 725], "highest_longitudinal_frequency_at_gamma_cm-1": 844, "frequencies_at_zone_boundary_cm-1": {"q = (1/2, 0, 1/2)": [153, 184, 197, 204, 225, 240, 317, 321, 337, 385, 429, 454, 577, 599, 611, 639, 652, 660, 662, 688, 722, 724, 768, 784], "q = (1/2, 1/2, 0)": [155, 155, 168, 168, 198, 198, 298, 298, 386, 386, 476, 476, 580, 580, 599, 599, 647, 647, 683, 683, 724, 724, 746, 746], "q = (0, 0, 1)": [169, 169, 184, 184, 216, 216, 300, 300, 348, 348, 471, 471, 585, 585, 632, 632, 642, 642, 685, 685, 706, 706, 798, 798]}, "dispersion_cm-1": {"(ζ, 0, 0)": {"ζ = 0": [0, 0, 0, 222, 222, 251, 283, 348, 352, 430, 431, 510, 589, 602, 608, 635, 646, 653, 673, 688, 709, 716, 725, 839], "ζ = 1/4*": [97, 108, 143, 216, 228, 239, 280, 338, 346, 424, 424, 490, 583, 601, 605, 642, 650, 652, 675, 689, 718, 718, 729, 825], "ζ = 1/2": [159, 176, 176, 205, 241, 260, 285, 316, 341, 407, 425, 450, 575, 600, 611, 636, 650, 656, 666, 693, 718, 742, 745, 794], "ζ = 3/4*": [161, 171, 185, 209, 218, 243, 297, 302, 363, 369, 438, 459, 582, 596, 613, 630, 643, 650, 672, 689, 714, 746, 777, 778], "ζ = 1": [169, 169, 184, 184, 216, 216, 300, 300, 348, 348, 471, 471, 585, 585, 632, 632, 642, 642, 685, 685, 706, 706, 798, 798]}, "(ζ, ζ, 0)": {"ζ = 0": [0, 0, 0, 222, 222, 251, 283, 348, 352, 430, 431, 510, 589, 602, 608, 635, 646, 653, 673, 688, 709, 716, 725, 839], "ζ = 1/8*": [50, 79, 118, 217, 230, 242, 280, 339, 352, 422, 433, 499, 589, 591, 617, 637, 649, 652, 677, 684, 712, 717, 724, 832], "ζ = 1/4": [99, 145, 197, 209, 212, 233, 271, 316, 354, 411, 445, 479, 580, 589, 623, 640, 645, 648, 681, 681, 715, 720, 722, 812], "ζ = 3/8*": [139, 163, 190, 192, 197, 210, 269, 334, 344, 406, 465, 474, 575, 587, 612, 616, 643, 651, 681, 682, 721, 723, 725, 779], "ζ = 1/2": [155, 155, 168, 168, 198, 198, 298, 298, 386, 386, 476, 476, 580, 580, 599, 599, 647, 647, 683, 683, 724, 724, 746, 746]}, "(0, 0, ζ)": {"ζ = 0": [0, 0, 0, 222, 222, 251, 288, 348, 348, 430, 430, 510, 589, 589, 635, 635, 646, 653, 688, 688, 690, 709, 716, 844], "ζ = 1/4*": [56, 56, 74, 219, 219, 248, 288, 339, 339, 437, 437, 494, 588, 588, 635, 635, 644, 650, 688, 688, 693, 708, 726, 841], "ζ = 1/2": [107, 107, 141, 209, 209, 240, 290, 323, 323, 453, 453, 455, 587, 587, 638, 638, 639, 642, 687, 687, 698, 708, 749, 832], "ζ = 3/4*": [147, 147, 191, 196, 196, 229, 306, 306, 306, 403, 466, 466, 585, 585, 634, 635, 641, 641, 686, 686, 703, 707, 775, 818], "ζ = 1": [169, 169, 184, 184, 216, 216, 300, 300, 348, 348, 471, 471, 585, 585, 632, 632, 642, 642, 685, 685, 706, 706, 798, 798]}}, "density_of_states": {"bin_width_cm-1": 50, "percent_of_modes": [0, 1, 3, 10, 11, 4, 7, 3, 7, 4, 0, 8, 13, 12, 11, 4, 1]}, "mean_frequency_cm-1": 477, "mean_frequency_by_element_cm-1": {"Ga": 242, "Al": 440, "N": 613}, "debye_temperature_of_the_mean_frequency_K": 915, "widest_gap_cm-1": 65, "branch_groups": [{"branches": 12, "range_cm-1": [0, 510], "kinetic_energy_percent": {"Ga": 47, "Al": 37, "N": 16}}, {"branches": 12, "range_cm-1": [575, 844], "kinetic_energy_percent": {"N": 84, "Al": 13}}], "zero_point_energy_meV_per_atom": 88.7, "vibrational_free_energy_meV_per_atom": {"50 K": 89, "100 K": 88, "200 K": 83, "298 K": 73, "600 K": 10, "1000 K": -126}, "vibrational_entropy_J_per_K_mol_atoms": {"50 K": 0.3, "100 K": 2.1, "200 K": 7.4, "298 K": 12.9, "600 K": 26.5, "1000 K": 38.3}, "isochoric_heat_capacity_J_per_K_mol_atoms": {"50 K": 1.1, "100 K": 4.6, "200 K": 11.3, "298 K": 16.1, "600 K": 22.0, "1000 K": 23.8}, "isochoric_specific_heat_at_298_K_J_per_g_K": 0.518, "mean_on_site_force_constant_N_per_m": {"Ga": 303, "Al": 354, "N": 329}, "rms_displacement_along_one_axis_at_298_K_Å": {"Ga": 0.057, "Al": 0.057, "N": 0.06}, "rms_displacement_along_one_axis_at_0_K_Å": {"Ga": 0.035, "Al": 0.041, "N": 0.048}, "rms_displacement_by_axis_at_298_K_Å": {"Ga": {"c": 0.058, "perpendicular to c": 0.057}, "Al": {"c": 0.057, "perpendicular to c": 0.057}, "N": {"c": 0.061, "perpendicular to c": 0.06}}}, "ground_state": {"method": "r²SCAN", "program": "dft", "energy_above_hull_meV_per_atom": 14, "magnetic_order": "none"}, "notes_on_the_results": {"notes": ["The zone's boundary is listed only where a wave doubles the cell. The softest mode there has 87% of its kinetic energy on Ga and 10% on N. Ga moves furthest.", "The remaining notes are on the crystal's structure and ground state.", "Another structure of this formula, one from the Materials Project in space group P3m1, lies 6 meV per atom below the crystal."]}, "run_times": {"this_property": ["r²SCAN single point, 9 runs (8 atoms, 256 k-points): 11 to 21 s each on 4 vCPUs (AMD EPYC), summing to 2.5 min.", "r²SCAN single point, 60 runs: from 7 s (16 atoms, 128 k-points) to 24 s (32 atoms, 64 k-points) on 16 vCPUs (AMD EPYC), summing to 13 min.", "r²SCAN DFPT permittivity and Born charges with their ground state (8 atoms, 5×5×5 k-mesh, further k-points of its own for the field's response): 15 s on 4 vCPUs (AMD EPYC).", "phonopy, phonon spectrum and thermal properties from given force constants (8 atoms): 3 s on 4 vCPUs (Intel Xeon).", "phonopy, phonon density of states from given force constants (8 atoms): 2 s on 4 vCPUs (Intel Xeon).", "phonopy, phonon dispersion from given force constants (8 atoms): 1 s on 4 vCPUs (Intel Xeon).", "Together these used 3.7 vCPU-hours."]}}